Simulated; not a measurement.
{"formula": "LiIrGa2", "space_group": "Fm-3m", "property": "Mössbauer parameters", "of": {"nucleus": "193Ir"}, "method": {"name": "r²SCAN", "program": "dft", "known_error": "In our tests its isomer shifts missed 7 measured ones by 0.12 mm/s on average, of a range of 2.5, but none was in an alloy."}, "notes": ["The parameters are for atoms at rest. They are calculated with harder PAW data than usual. Velocities are for the γ ray of 73 keV.", "The isomer shift is against Ir metal, from the density at the nucleus by a straight line that is fitted to the measured shifts of 7 sites. So few sites make the known error itself unsure, and five of them are complex ions, which we calculated in salts of our own choice.", "The line was fitted to shifts from −2.26 to +0.26 mm/s, so one outside that range may be further off.", "The values leave out spin–orbit coupling."], "structure": {"cell": {"a": 6.028}, "sites": [["Li", "4a", 0, 0, 0], ["Ir", "4b", 0.5, 0.5, 0.5], ["Ga", "8c", 0.25, 0.25, 0.25]], "relaxed_in": "r²SCAN", "starting_structure": "a measured one from the Crystallography Open Database"}, "values": {"sites": {"Ir": {"isomer_shift_mm_per_s": 0.4, "quadrupole_splitting_mm_per_s": 0}}}, "ground_state": {"method": "r²SCAN", "program": "dft", "energy_above_hull_meV_per_atom": 0, "magnetic_order": "none"}, "notes_on_the_results": {"notes": ["By Löwdin's projections, Ir's d orbitals hold 8.22 electrons. These counts move charge from anions to cations, so they compare only between sites with like neighbours, and to about 0.03 electron."]}, "run_times": {"this_property": ["r²SCAN single point with electric field gradients, 2 runs (4 atoms, 800 eV cutoff): 17 s (19×19×19 k-mesh) and 39 s (26×26×26 k-mesh) on 4 vCPUs (AMD EPYC).", "r²SCAN single point (4 atoms, 16×16×16 k-mesh): 8 s on 4 vCPUs (AMD EPYC).", "Together these used 4.3 vCPU-minutes."]}}